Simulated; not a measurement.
{"material": "amorphous SiO₂/largely crystalline HfO₂ with an oxide layer of 50% Dy and 50% W", "family": "dipole layers between amorphous silica and largely crystalline hafnia", "design": {"dopant": "Dy", "codopant": "W", "share": 50}, "added_cations_1e14_per_cm2": {"Dy": 3.63, "W": 3.63}, "method": "Learned potentials made this structure. NEP89 quenched the two films, and PET-MAD relaxed them, and then, with every mass set to 25 u, melted the middle of the stack at 5000 K, held it at 3200 K for 4.5 ps, cooled it to 1400 K in 9 ps and then to 100 K, and relaxed it. r²SCAN in our DFT code at 500 eV (PAW, Γ point, dipole correction) then relaxed it for up to 12 steps, towards 0.12 eV/Å. Atoms tagged 0 stayed where the potentials put them, and those tagged 2 moved as one body. The undoped stacks' and crystalline oxides' values were calculated beforehand in our DFT code, with the same PAW files. A threshold shift is the vacuum step of a blank, which is the same stack with a layer of HfO₂, less this stack's. The learned potential is poor for open 4f shells, so it melted Y in place of Dy, and only the DFT relaxation tells the two apart. There Dy is trivalent, with its 4f electrons held in the core, so their levels are left out of the gap.", "check_against_measurements": "This method missed its check: for six elements, differences between mean shifts were 0.32 V off, where 0.25 was allowed and predicting no change gives 0.44. That supports a large change's direction, and not its size. The other quantities are unchecked. Measured with Dy alone, in other stacks: about −0.25 V from a 1 nm cap, of which an unknown share reached the interface (Van Elshocht et al., Journal of Vacuum Science and Technology B 27, 209, 2009). No measured shift was compared for W.", "limits": "There is no silicon channel, gate metal or fixed charge, and the layer was put at the interface by hand. The potentials have no explicit long-range electrostatics. PET-MAD's energies favour large dipoles more than r²SCAN's do, so it probably exaggerates differences between layers. The slab's free faces can set its gap. The melt's height is fixed by an assumed volume for each oxide, which the added thickness mostly repeats.", "note": "This is one small glass. Its step scatters from glass to glass by 0.6 to 1.2 V, depending on the layer, so only the mean of many is a prediction. A state's shares are as our DFT code divides it among the atoms, and another division would give other shares.", "caution": "Some of these results are doubtful; see the notes after them.", "zero_of_the_shifts": "The blank only adds HfO₂ to HfO₂, which should shift nothing, yet its vacuum step lies 0.26 ± 0.05 V from that of the stack with no layer, for an unknown cause. So the zero of these shifts is unsure by about that much, and those from the blank were mostly more negative than the measured ones.", "threshold_shift_of_all_cells_V": {"mean": -0.297, "standard_error": 0.073, "cells": 128, "mean_from_the_stack_with_no_layer": -0.032}, "r2SCAN": {"vacuum_step_hafnia_less_silica_eV": -2.118, "slab_gap_eV": 2.509, "highest_filled_state_shares": {"Si": 0.04, "O": 0.95, "Hf": 0.0, "W": 0.0, "Dy": 0.01}, "lowest_empty_state_shares": {"Si": 0.0, "O": 0.4, "Hf": 0.04, "W": 0.56, "Dy": 0.0}, "threshold_shift_V": 1.156, "largest_force_left_eV_per_angstrom": 1.652, "dopants": {"Dy": {"effective_coordination_number": 5.62, "oxygen_bond_angstrom": 2.271, "share_of_its_oxygens_on_Si": 0.26, "share_of_its_oxygens_on_Hf": 0.65}, "W": {"effective_coordination_number": 4.51, "oxygen_bond_angstrom": 1.834, "share_of_its_oxygens_on_Si": 0.05, "share_of_its_oxygens_on_Hf": 0.75}}, "Si_O_Si_bridges": 42, "oxygens_on_one_Si": 12, "O_O_bonds": 0}, "structure_from_the_learned_potentials": {"cell_angstrom": [10.5, 10.5, 30.0], "elements": "Si O Si O O Si Si O Si O O O O Si O Si O O O O Si O Si O O Si Si Si O O O O Si O O Si O O O Si O O O Si O Si O O O O O O O Si Si O O O O O O O Si Si Si O Si O O Si O O Hf Hf Hf Hf Hf O O O Hf Hf O Hf Hf O O O O O O Hf O O O O O O Hf Hf O Hf O O O O O O Hf O O O Hf O Hf O Hf Hf O O O O O Hf O Hf O O O O O Hf Hf O Hf Hf O O O O O O O O O O O O O W O Dy O O O O O O Dy O Dy O W W W O O O O Dy", "tags": "11110010100100000000010111100001010100101010001010110011000111111111001122212222211122112112121211111212111212122212112122121212122112212111212211111111111111111111111111", "positions_angstrom": [[7.75, 5.063, 8.878], [0.854, 10.282, 15.294], [1.334, 1.402, 11.425], [9.038, 7.115, 19.989], [0.617, 8.298, 5.716], [5.634, 7.336, 8.396], [3.764, 3.026, 10.871], [6.863, 6.361, 8.846], [1.555, 9.066, 11.943], [8.092, 10.269, 7.792], [0.619, 5.64, 5.851], [5.154, 8.084, 9.757], [3.835, 1.949, 5.225], [0.667, 4.243, 6.681], [4.625, 6.351, 7.57], [8.202, 0.136, 6.197], [4.425, 3.103, 7.467], [7.179, 9.641, 5.386], [0.771, 4.534, 8.28], [8.822, 2.155, 8.426], [4.677, 1.736, 8.305], [5.1, 3.538, 11.685], [8.435, 2.931, 7.059], [2.903, 9.086, 9.059], [6.941, 5.415, 12.576], [2.223, 5.589, 10.979], [0.408, 1.354, 15.087], [1.352, 7.004, 6.312], [7.817, 1.752, 6.074], [5.42, 7.312, 5.224], [9.778, 3.491, 6.359], [0.786, 8.926, 10.479], [3.579, 0.453, 5.868], [10.422, 1.759, 16.645], [2.006, 3.444, 6.249], [3.638, 8.274, 10.256], [9.753, 10.49, 5.717], [1.272, 7.04, 7.945], [2.916, 4.283, 10.345], [5.799, 8.831, 5.79], [0.015, 2.23, 11.522], [2.869, 7.014, 5.763], [1.652, 2.319, 14.743], [7.788, 0.97, 8.84], [6.238, 1.427, 8.629], [0.658, 9.84, 6.213], [7.332, 4.197, 10.2], [2.009, 0.063, 5.659], [9.216, 5.807, 8.81], [0.725, 9.852, 7.822], [8.022, 0.551, 10.346], [1.239, 0.077, 12.431], [3.978, 0.544, 7.446], [3.627, 3.347, 6.071], [0.962, 6.343, 13.495], [1.606, 0.803, 9.91], [5.976, 8.555, 7.383], [4.214, 4.76, 5.472], [7.401, 4.099, 7.582], [2.014, 5.43, 12.593], [1.06, 7.88, 12.93], [4.059, 1.943, 9.761], [6.7, 4.105, 11.706], [0.33, 5.958, 8.857], [9.098, 2.647, 16.905], [3.184, 9.011, 11.647], [1.457, 9.82, 9.259], [7.608, 3.099, 12.65], [4.566, 9.791, 5.307], [4.319, 6.324, 5.967], [9.639, 1.418, 14.154], [0.765, 5.976, 10.4], [6.825, 4.456, 23.244], [9.412, 2.703, 24.343], [4.162, 9.705, 24.336], [2.621, 4.567, 19.305], [9.414, 9.702, 24.34], [8.265, 0.956, 24.768], [5.416, 6.204, 22.76], [2.694, 6.205, 22.955], [1.578, 4.456, 23.247], [0.111, 2.809, 20.539], [0.975, 10.037, 18.814], [7.874, 4.524, 19.302], [9.411, 6.202, 24.342], [5.456, 4.458, 24.719], [6.073, 7.86, 21.07], [6.629, 4.593, 21.115], [0.205, 7.958, 24.709], [2.905, 4.873, 17.236], [4.892, 3.024, 15.649], [1.578, 7.956, 23.239], [6.292, 6.05, 19.151], [8.264, 4.456, 24.771], [1.578, 2.862, 19.17], [0.205, 4.451, 24.717], [3.851, 9.316, 19.378], [3.796, 6.599, 19.946], [6.698, 6.09, 16.771], [7.807, 0.859, 19.246], [1.001, 8.051, 21.089], [6.827, 7.951, 23.241], [1.219, 5.909, 19.029], [2.691, 2.708, 22.959], [1.329, 0.939, 21.09], [6.699, 0.877, 21.11], [2.696, 7.944, 16.608], [0.167, 2.698, 22.761], [5.289, 2.642, 20.651], [7.946, 6.202, 22.949], [4.209, 4.39, 20.697], [5.412, 2.714, 22.759], [6.828, 0.956, 23.241], [2.691, 9.706, 22.947], [0.11, 9.874, 20.578], [5.454, 0.957, 24.708], [1.43, 9.447, 16.9], [5.244, 9.823, 20.615], [8.265, 7.948, 24.768], [4.342, 2.59, 18.701], [7.94, 2.707, 22.954], [3.015, 7.959, 24.766], [3.9, 5.359, 14.666], [4.162, 2.707, 24.345], [9.397, 4.478, 20.661], [1.576, 0.955, 23.241], [4.14, 1.027, 20.878], [3.015, 0.954, 24.766], [9.318, 3.286, 18.436], [0.164, 9.707, 22.755], [5.456, 7.956, 24.712], [5.74, 2.436, 17.2], [8.345, 4.729, 13.963], [3.014, 4.459, 24.776], [4.163, 6.206, 24.345], [0.213, 6.2, 20.657], [5.414, 9.701, 22.752], [9.402, 1.167, 20.468], [3.052, 0.064, 17.145], [1.442, 4.477, 21.145], [0.17, 6.201, 22.762], [6.892, 2.706, 19.414], [0.205, 0.951, 24.715], [7.938, 9.703, 22.959], [10.0, 5.691, 13.482], [7.185, 8.128, 17.42], [7.834, 1.603, 17.278], [7.07, 10.49, 13.543], [1.518, 6.308, 15.038], [3.14, 6.153, 16.026], [3.198, 6.755, 10.523], [8.699, 1.234, 12.272], [8.739, 3.647, 15.688], [4.949, 8.894, 14.841], [6.67, 4.223, 17.439], [7.438, 6.076, 15.05], [8.838, 9.489, 19.285], [8.528, 5.999, 17.86], [3.452, 3.035, 14.078], [2.72, 2.274, 11.898], [2.753, 0.901, 19.155], [4.814, 6.788, 16.76], [5.316, 6.142, 20.668], [5.575, 0.001, 14.473], [8.765, 7.85, 18.285], [10.144, 8.18, 17.264], [5.738, 0.502, 16.234], [4.379, 1.016, 13.668], [6.181, 10.279, 18.849], [4.73, 9.121, 17.287]]}, "structure_after_r2SCAN": {"cell_angstrom": [10.5, 10.5, 30.0], "elements": "Si O Si O O Si Si O Si O O O O Si O Si O O O O Si O Si O O Si Si Si O O O O Si O O Si O O O Si O O O Si O Si O O O O O O O Si Si O O O O O O O Si Si Si O Si O O Si O O Hf Hf Hf Hf Hf O O O Hf Hf O Hf Hf O O O O O O Hf O O O O O O Hf Hf O Hf O O O O O O Hf O O O Hf O Hf O Hf Hf O O O O O Hf O Hf O O O O O Hf Hf O Hf Hf O O O O O O O O O O O O O W O Dy O O O O O O Dy O Dy O W W W O O O O Dy", "tags": "11110010100100000000010111100001010100101010001010110011000111111111001122212222211122112112121211111212111212122212112122121212122112212111212211111111111111111111111111", "positions_angstrom": [[7.75, 5.066, 8.87], [0.43, 11.156, 15.142], [1.391, 1.32, 11.4], [8.608, 7.461, 19.82], [0.617, 8.298, 5.716], [5.634, 7.336, 8.396], [3.706, 2.974, 10.87], [6.863, 6.361, 8.846], [1.445, 8.99, 11.873], [8.092, 10.269, 7.792], [0.619, 5.64, 5.851], [5.142, 8.06, 9.766], [3.835, 1.949, 5.225], [0.667, 4.243, 6.681], [4.625, 6.351, 7.57], [8.202, 0.136, 6.197], [4.425, 3.103, 7.467], [7.179, 9.641, 5.386], [0.771, 4.534, 8.28], [8.822, 2.155, 8.426], [4.677, 1.736, 8.305], [4.992, 3.636, 11.656], [8.435, 2.931, 7.059], [2.884, 8.979, 9.048], [6.922, 5.293, 12.652], [2.188, 5.535, 10.97], [0.327, 2.303, 14.995], [1.352, 7.004, 6.312], [7.817, 1.752, 6.074], [5.42, 7.312, 5.224], [9.778, 3.491, 6.359], [0.706, 8.893, 10.408], [3.579, 0.453, 5.868], [10.444, 2.656, 16.592], [2.006, 3.444, 6.249], [3.614, 8.172, 10.251], [9.753, 10.49, 5.717], [1.272, 7.04, 7.945], [2.757, 4.166, 10.363], [5.799, 8.831, 5.79], [0.091, 2.174, 11.455], [2.869, 7.014, 5.763], [1.756, 2.94, 14.694], [7.788, 0.97, 8.84], [6.238, 1.427, 8.629], [0.658, 9.84, 6.213], [7.289, 4.21, 10.181], [2.009, 0.063, 5.659], [9.213, 5.815, 8.795], [0.725, 9.852, 7.822], [8.053, 0.622, 10.385], [1.161, 0.003, 12.411], [3.978, 0.544, 7.446], [3.627, 3.347, 6.071], [0.87, 6.32, 13.466], [1.692, 0.712, 9.91], [5.976, 8.555, 7.383], [4.214, 4.76, 5.472], [7.401, 4.099, 7.582], [2.008, 5.436, 12.602], [0.872, 7.84, 12.844], [4.067, 1.92, 9.764], [6.642, 4.06, 11.673], [0.324, 5.961, 8.85], [8.976, 3.134, 17.086], [3.076, 8.876, 11.637], [1.468, 9.756, 9.231], [7.504, 2.964, 12.54], [4.566, 9.791, 5.307], [4.319, 6.324, 5.967], [9.618, 2.828, 14.052], [0.749, 5.982, 10.403], [6.507, 5.092, 23.169], [9.094, 3.339, 24.268], [3.844, 10.341, 24.26], [2.312, 5.357, 19.248], [9.096, 10.339, 24.265], [7.948, 1.592, 24.693], [5.098, 6.84, 22.685], [2.376, 6.841, 22.88], [1.26, 5.092, 23.172], [-0.119, 3.437, 20.42], [0.772, 10.703, 18.566], [7.69, 5.258, 19.27], [9.094, 6.838, 24.267], [5.138, 5.095, 24.644], [5.771, 8.504, 21.053], [6.353, 5.267, 21.006], [-0.112, 8.594, 24.634], [2.857, 5.547, 17.269], [5.02, 3.564, 15.529], [1.261, 8.592, 23.164], [6.04, 6.846, 19.075], [7.946, 5.092, 24.696], [1.429, 3.555, 19.104], [-0.113, 5.087, 24.642], [3.529, 9.974, 19.239], [3.493, 7.237, 19.906], [6.632, 6.598, 16.457], [7.565, 1.295, 19.392], [0.691, 8.656, 21.007], [6.51, 8.587, 23.166], [0.851, 6.616, 18.961], [2.373, 3.344, 22.884], [1.142, 1.582, 20.967], [6.372, 1.464, 21.074], [2.445, 8.524, 16.308], [-0.151, 3.334, 22.686], [5.077, 3.256, 20.482], [7.628, 6.838, 22.874], [3.998, 4.994, 20.443], [5.095, 3.35, 22.684], [6.511, 1.592, 23.166], [2.373, 10.342, 22.872], [0.017, 10.502, 20.405], [5.137, 1.593, 24.633], [1.214, 10.126, 16.617], [4.873, 10.421, 20.548], [7.947, 8.585, 24.693], [4.396, 2.949, 18.487], [7.623, 3.344, 22.879], [2.697, 8.596, 24.691], [3.876, 5.842, 14.656], [3.844, 3.343, 24.27], [9.122, 5.037, 20.716], [1.258, 1.592, 23.166], [3.864, 1.69, 20.726], [2.697, 1.59, 24.692], [9.205, 3.934, 18.515], [-0.154, 10.343, 22.68], [5.138, 8.592, 24.637], [5.86, 3.051, 17.11], [8.374, 4.51, 13.966], [2.697, 5.095, 24.701], [3.846, 6.842, 24.27], [-0.157, 6.808, 20.607], [5.096, 10.338, 22.677], [9.219, 1.71, 20.421], [2.868, 0.62, 16.902], [1.153, 5.139, 21.073], [-0.147, 6.837, 22.687], [6.82, 3.272, 19.429], [-0.113, 1.587, 24.64], [7.62, 10.339, 22.884], [9.968, 5.563, 13.452], [7.096, 8.704, 17.121], [7.883, 1.943, 17.502], [7.379, 10.823, 13.824], [1.405, 6.492, 15.001], [3.059, 6.722, 15.936], [3.248, 6.617, 10.475], [8.827, 1.307, 12.267], [8.114, 3.876, 15.944], [4.966, 9.436, 14.777], [6.395, 4.941, 17.572], [7.537, 6.168, 14.882], [8.74, 9.91, 19.262], [8.368, 6.562, 17.64], [3.595, 3.567, 13.954], [2.735, 2.174, 11.921], [2.567, 1.592, 18.909], [4.721, 7.437, 16.581], [5.066, 6.797, 20.552], [5.75, 0.48, 14.522], [8.574, 8.408, 18.096], [9.975, 8.787, 17.11], [5.723, 1.01, 16.276], [4.712, 1.573, 13.617], [6.044, 10.569, 18.901], [4.554, 9.691, 17.239]]}, "notes_on_the_results": {"known_limit": "Where our DFT code holds a lanthanide's 4f shell in the core, it uses pslibrary's PAW files with an added f projector. That projector was set by agreement with VASP, so a repeat in VASP isn't wholly independent. "}, "run_times": ["melt and quench of 2 cells with the learned potential PET-MAD, 64 runs (170 atoms): 2,054 to 5,430 s each on 4 vCPUs (AMD EPYC, Intel Xeon).", "r²SCAN relaxation in our DFT code, 128 runs (170 atoms): 115 to 960 s each on 16 vCPUs (AMD EPYC, Intel Xeon).", "HSE06 single point in our DFT code, 4 runs (170 atoms): 704 to 1,156 s each on 16 vCPUs (AMD EPYC, Intel Xeon)."]}